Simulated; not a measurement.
{"formula": "Mg2Sn2As3P", "space_group": "C2", "property": "point defect", "of": {"defect": "Cr on Sn's site"}, "method": {"name": "HSE06 supercell at one k-point, with the atoms held where r²SCAN+rVV10 left them after a search in PBEsol, and corrected for its size", "program": "VASP 6.6.1, with our DFT code for the band gap and the permittivities, and pydefect 0.10.1 for the correction", "known_error": "Twelve levels of V to Ni in five semiconductors, none an oxide or halide, lay 0.2 eV too near the valence band on average and up to 0.75."}, "notes": ["Charges from +2 to −4 were calculated, in a supercell of 48 atoms whose images lie 11.2 Å apart. There, at one mean-value k-point, away from Γ, VASP relaxed 35 defect structures with PBEsol, and then, with r²SCAN+rVV10, the best at each charge that the defect held. A relaxation stops, often at its first step in the second functional, once it is predicted to gain under 4 meV more in the first or 8 meV in the second, and that gain is counted. One that runs out of steps may have up to 50 meV left. The size correction (after Kumagai and Oba) uses a static permittivity of 11.3 to 12.2 by axis.", "Where Cr has a partly filled d or f shell, its levels are less sure, since its structures and spins come from semilocal functionals, and a hybrid too can misplace such a shell.", "Only the nearest neighbours are listed, so longer bonds may be left out.", "The remaining notes are on the crystal's structure and ground state.", "The gap in r²SCAN+rVV10 is typically 20 to 30% too narrow, by our tests."], "structure": {"cell": {"a": 13.186, "b": 6.044, "c": 6.004, "beta": 116.86}, "sites": [["Mg", "4c", 0.121, 0, 0.8629], ["Sn", "4c", 0.1242, 0.5105, 0.3777], ["As", "2a", 0, 0.2578, 0], ["As", "4c", 0.2502, 0.2579, 0.7533], ["P", "2b", 0, 0.7493, 0.5]], "relaxed_in": "r²SCAN+rVV10", "starting_structure": "a calculated one from the Open Quantum Materials Database"}, "values": {"host_band_gap_eV": 1.49, "stable_charges": [0, -1], "transition_levels": [{"charges": "0/-1", "above_valence_band_eV": 0.83, "below_conduction_band_eV": 0.65}]}, "ground_state": {"method": "r²SCAN+rVV10", "program": "our DFT code", "energy_above_hull_meV_per_atom": 2, "magnetic_order": "none"}, "notes_on_the_results": {"notes": ["VASP then ran HSE06 on five of the defect's structures and on the perfect cell, with the atoms held. Those are the states that were stable in r²SCAN or might become so, with any other spin that lay lowest in PBEsol but that neither of the two could hold, and the hybrid hasn't tested any other charge. The valence-band top is the perfect cell's highest level, moved by r²SCAN's step from its k-point to the true top, and the gap of 1.5 eV is HSE06's by our DFT code. These values leave out spin–orbit coupling, which narrows the ground state's gap by 0.05 eV.", "As the Fermi level rises through the gap, the defect's charge goes from 0 to −1. (0/−1) lies 0.83 eV above the valence-band top and 0.65 eV below the conduction-band bottom. No positive state was found to be stable in the gap (though the crossing (+1/0) lies only 0.18 eV inside the valence band).", "Counting from the valence-band top, the study from r²SCAN+rVV10's energies, in the same gap, has (+1/0) at 0.04 eV; (0/−1) at 1.04 eV.", "At a charge of 0, with two unpaired electrons and 80% of the atoms' spin on one Cr, it has 1 P at 2.30 Å and 3 As at 2.40 Å, where Sn had 1 P at 2.53 Å and 3 As at 2.61 Å. At a charge of −1, with three unpaired electrons and 87% of the atoms' spin on one Cr, it has 1 P at 2.36 Å and 3 As at 2.44 Å, where Sn had 1 P at 2.53 Å and 3 As at 2.61 Å.", "In HSE06 some of the charge is in a band at a charge of −4, so that state is left out."]}, "run_times": {"this_property": ["Our DFT code, r²SCAN single point, 2 runs (8 atoms): 10 s (50 k-points) and 17 s (200 k-points) on 4 vCPUs (AMD EPYC).", "Our DFT code, r²SCAN single point with band energies, 3 runs (8 atoms): from 8 s (50 k-points, bands at 5 k-points) to 20 s (50 k-points, bands at 106 k-points) on 4 vCPUs (AMD EPYC), summing to 47 s.", "Our DFT code, HSE06 single point with band energies (8 atoms, 75 k-points, bands at 3 k-points): 2.0 min on 16 vCPUs (AMD EPYC).", "Our DFT code, r²SCAN DFPT Γ-point phonons, permittivity and Born charges with their ground state (8 atoms, 120 k-points, 8×8×8 k-mesh for the density and further k-points of its own for the field's response): 2.8 min on 16 vCPUs (AMD EPYC).", "pydefect, finite-size charge corrections, 40 runs: 2 to 3 s each on 4 vCPUs (AMD EPYC), summing to 1.8 min.", "Its runs, timed or not, include those on the perfect crystal, and the semilocal search for the defect's structures."]}}